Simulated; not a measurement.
{"formula": "HfAgAu2", "space_group": "Fm-3m", "property": "orbital make-up of the electronic states", "method": {"name": "r²SCAN, with Löwdin's projections of the states", "program": "our DFT code", "known_error": "In our tests on 61 crystals, our DFT code and VASP agreed within 0.05 eV on a centre and 1 point on a share nine times in ten, but another choice of orbitals often changes a share by 10 to 60% of itself, and typically moves a centre by 0.1 eV, or by 0.3 for an early metal's d and 0.7 for a metal's p."}, "notes": ["Our DFT code projects the states on free atoms' orbitals, made orthogonal by Löwdin's method, and our own script averages over energy, so counts and shares are approximate.", "A shell's centre is the mean energy of the middle 80% of its filled states, over all its element's atoms, and its marks are the means around their 10% and 90% points. Its count includes its share of the bonds, so a formally empty shell has one too.", "Energies are from the Fermi level, and states are counted down to −12 eV, or −17 for Hf 5d. A shell may have gaps between its marks, so its centre is a mean and needn't be a level. Weight in a distant band can pull a mark far out, and the centre too.", "Densities of states are of both spins, and are converged to about 5%, except beside narrow peaks and in dips. Those at the Fermi level are averaged over about 0.1 eV, so beside a steep edge they take in its tail.", "The rest of the states lies in shells that aren't named, such as most elements' outer s, or in no orbital, as between the atoms. Most metals' empty p shells aren't projected on, so their neighbours' counts and shares take in part of that weight.", "These states are calculated without spin–orbit coupling, which would split Au 5d and Hf 5d."], "values": {"filled_shells": {"Hf 5d": {"electrons_per_atom": 3.2, "centre_eV": -2.97, "lower_mark_eV": -6.6, "upper_mark_eV": -0.3}, "Ag 4d": {"electrons_per_atom": 9.8, "centre_eV": -4.88, "lower_mark_eV": -6.5, "upper_mark_eV": -3.5}, "Au 5d": {"electrons_per_atom": 9.6, "centre_eV": -5.16, "lower_mark_eV": -6.5, "upper_mark_eV": -3.6}}, "states_at_the_fermi_level_per_eV_per_atom": 0.52, "mean_states_per_eV_per_atom_in_ranges_from_the_fermi_level": {"−1.5 to 0 eV": 0.41, "−0.3 to 0 eV": 0.49, "0 to 0.3 eV": 0.52, "0 to 1.5 eV": 0.38}, "shares_at_the_fermi_level_percent": {"Hf 5d": 62, "Au 5d": 11, "Ag 4d": 3, "the rest": 25}, "states_at_the_fermi_level_per_eV_per_atom_of_its_element": {"Hf 5d": 1.3, "Ag 4d": 0.054, "Au 5d": 0.11}}, "structure": {"cell": {"a": 6.616}, "sites": [["Hf", "4a", 0, 0, 0], ["Ag", "4b", 0.5, 0.5, 0.5], ["Au", "8c", 0.25, 0.25, 0.25]], "relaxed_in": "r²SCAN", "starting_structure": "a calculated one from the Alexandria database"}, "ground_state": {"method": "r²SCAN", "program": "our DFT code", "energy_above_hull_meV_per_atom": 77, "magnetic_order": "none"}, "repeats": [{"of": "the analysis of the shells", "report": ["Our own script projected VASP's r²SCAN states of our DFT code's structure on free atoms' orbitals, made orthogonal by Löwdin's method, so counts and shares are approximate.", "Filled states per atom, of the shells that this analysis covers, with their centre, and in brackets their mean energies around the 10% and the 90% mark: Hf 5d, 3.2 electrons at −2.95 eV (−6.55 to −0.27); Ag 4d, 9.8 electrons at −4.86 eV (−6.47 to −3.51); Au 5d, 9.6 electrons at −5.18 eV (−6.53 to −3.62).", "Energies are from the Fermi level, and states are counted down to −12 eV, or −17 for Hf 5d. A shell may have gaps between its marks, and a little weight in a distant band can pull either one far out."]}, {"of": "the analysis of the Fermi level", "report": ["Our own script projected VASP's r²SCAN states of our DFT code's structure on free atoms' orbitals, made orthogonal by Löwdin's method, so counts and shares are approximate.", "States at the Fermi level, per eV and per atom of each element: Hf 5d 1.353, Ag 4d 0.056 and Au 5d 0.111. So the states there are 63% Hf 5d, 3% Ag 4d, 10% Au 5d and 24% in other orbitals.", "All the states, of both spins, per eV and atom: 0.537 at the Fermi level. Below it they average 0.497 over 0.3 eV and 0.410 over 1.5 eV, and above it 0.523 and 0.385.", "Within 1.5 eV of the Fermi level, and averaged over about 0.1 eV, that density is highest (0.55) at +0.10 eV. It is lowest (0.26) at +1.00 eV."]}], "notes_on_the_results": {"notes": ["Within 1.5 eV of the Fermi level the density of states, per eV and atom and averaged over about 0.1 eV, is highest (0.54) at +0.10 eV. Within 1.5 eV of the Fermi level it is lowest (0.26) at +1.00 eV."]}, "run_times": {"this_property": ["Our DFT code, r²SCAN single point with density of states (4 atoms, 9×9×9 k-mesh, 17×17×17 k-mesh for the density of states): 22 s on 4 vCPUs (Intel Xeon)."]}}